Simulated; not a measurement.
{"formula": "Ti2MoB6", "space_group": "P6/mmm", "property": "relaxed structure and formation energy", "method": {"name": "r²SCAN", "program": "dft", "known_error": "On alloys and other crystals with few anions or none in our tests, it missed measured formation enthalpies by 0.05 eV per atom and volumes by 1.5% on average. Its competing phases and elements may have used any of our builds. Put on one zero, their energies agreed within 0.13 meV per atom in nine of ten, but about one magnetic run in fifty ended in another state."}, "notes": ["A learned potential took the relaxation's first steps, and DFT finished it. No distortion of lower symmetry was looked for, except any that an order of spins or orbitals brings, so the crystal may be unstable against one.", "The hull is built from a list of measured and predicted phases of these elements, in the same method. Most of those were relaxed by a learned potential and then loosely by DFT, which in a few left the potential's cell as it was.", "In our tests the cohesive energies of 22 transition metals missed by 0.4 eV per atom on average, and a compound carries its elements' errors in proportion.", "The states at the Fermi level are averaged over about 0.1 eV.", "The formation energy is relative to ω-Ti (lower in r²SCAN than its usual form), bcc Mo and α-rhombohedral B.", "Our list of phases has no other structure of this formula, so none was compared."], "values": {"formation_energy_eV_per_atom": -0.861, "energy_above_hull_meV_per_atom": 32, "cohesive_energy_eV_per_atom": 6.65, "band_gap_eV": 0.0, "states_at_fermi_level_per_eV_per_atom": 0.3, "unenhanced_sommerfeld_coefficient_mJ_per_K2_per_mol_of_atoms": 0.72, "density_g_per_cm3": 5.55, "volume_Å3_per_atom": 8.53, "magnetic_order": "none", "dimensions_of_bonding": 3, "is_polar": false, "nearest_neighbours_Å": {"B–B": 1.73, "Ti–B": 2.37, "Mo–B": 2.38}, "neighbours": {"Ti": "12 B at 2.37 Å, 5 Ti (3 at 3.04 and 2 at 3.19 Å) and 3 Mo at 3.04 Å", "Mo": "12 B at 2.38 Å, 6 Ti at 3.04 Å and 2 Mo at 3.19 Å", "B": "3 B (1 at 1.73 and 2 at 1.77 Å), 4 Ti at 2.37 Å and 2 Mo at 2.38 Å"}, "lowest_mixture_of_other_formulas": [{"formula": "TiB2", "space_group": "P6/mmm", "share_of_atoms": 0.667, "formation_energy_eV_per_atom": -1.115, "structure_is_from": "the Materials Project"}, {"formula": "MoB2", "space_group": "R-3m", "share_of_atoms": 0.333, "formation_energy_eV_per_atom": -0.449, "structure_is_from": "the Materials Project"}], "energy_above_that_mixture_meV_per_atom": 32}, "structure": {"cell": {"a": 5.269, "c": 3.193}, "sites": [["Ti", "2c", "1/3", "2/3", 0], ["Mo", "1a", 0, 0, 0], ["B", "6k", 0.3354, 0, 0.5]], "relaxed_in": "r²SCAN", "before_relaxation": {"source": "a calculated one from the Alexandria database", "space_group": "P6/mmm", "cell": {"a": 5.284, "c": 3.211}, "sites": [["Ti", "2c", "1/3", "2/3", 0], ["Mo", "1a", 0, 0, 0], ["B", "6k", 0.3355, 0, 0.5]]}}, "notes_on_the_results": {"notes": ["The relaxed crystal is itself among the listed phases, one from Alexandria.", "No lower state came from starting with parallel or opposed spins."]}, "run_times": {"relaxation_and_ground_state": ["The learned potential PET-MAD, first guess at the structure, which DFT may not use (9 atoms): 10 s on 4 vCPUs (Intel Xeon).", "r²SCAN single point, 10 runs: from 2 s (9 atoms, 588 k-points, light settings) to 12 s (18 atoms, 294 k-points, spin-polarised, light settings) on 4 vCPUs, summing to 62 s.", "r²SCAN single point, 2 runs (18 atoms, spin-polarised, light settings): 6 s (264 k-points) and 6 s (288 k-points) on 16 vCPUs (AMD EPYC).", "r²SCAN relaxation (9 atoms, 588 k-points, 6 steps): 6 s on 4 vCPUs (AMD EPYC 9R45).", "r²SCAN relaxation (9 atoms, 1,600 k-points, 4 steps): 6 s on 16 vCPUs (AMD EPYC).", "r²SCAN single point with band energies (9 atoms, 768 k-points, bands at 255 k-points): 10 s on 4 vCPUs (Intel Xeon 6975P-C).", "Together these used 11 vCPU-minutes."]}}